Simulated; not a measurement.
{"what": "The least recoil energy that knocks NH₃ off a surface, as in sputtering and in the ion step of plasma atomic layer etching", "surface": "bare TiN(100), then modified (added H: 16 in the cell, or 22.4 per nm²)", "kick": "It's given to the group NH₃, led by its N, along the outward normal. All its atoms get the same velocity, whereas a real collision usually hits one. Of a recoil of the N alone, only 82% would be the motion of the group as a whole, so its threshold could be quite different.", "series": "Other records change the material, its ending, the modifier, its coverage, the kicked atoms or the angle.", "method": "Born–Oppenheimer molecular dynamics in plane-wave PAW DFT, with r²SCAN in VASP, a cutoff of 400 eV and no dipole correction. It has a shifted 2×2 mesh, Gaussian smearing of 0.2 eV, whose free energy it follows, and the PAW files H, N and Ti_pv.", "search": "The kicked atoms are given one common velocity, and the rest start still, at 0 K. Velocity Verlet moves them on VASP's forces, with no thermostat and a time step that keeps each move under about 0.1 Å. As bonds stretch, the electrons are solved again from spin-polarised starts, and a lower state is taken. A trial near the threshold then goes back to about where that state became the lower. The energy that it still gains is added to the outward motion of the kicked atoms and their ligands. A trial ends once the leading atom has turned back, or has come clear, with whatever it carries, by 2.5 Å more than the covalent radii's sum and at least 4 Å, or by 0.8 Å less once it's over the whole slab and pulled by under 0.2 eV/Å. One that does neither in 1.6 ps or 700 steps, or that nears the slab's next image, counts as not leaving. One that is clear counts as leaving if it has energy to spare. That is its kinetic energy along the normal, less the binding that remains and the numerical drift of the total energy, of which a hot molecule, or one with atoms that weren't kicked, is charged only its rise's share. The binding comes from the slab and the fragment calculated apart, each neutral and as it stands. Kicks are tried until one that takes it off and one that doesn't lie within 6%. That assumes that a stronger kick never does less, which can fail where the atom runs into others or can take them with it. Where that seemed likely, a weaker kick was tried too.", "limits": "This is one site and one direction, and counts only the first flight. What leaves is taken to be neutral, and the electrons stay in their lowest state that was found. Their total spin is free to change, which a real flight may be too quick for, and would then cost more. There are no vibrations, which would spread the threshold, and no spin–orbit coupling, which would lower it for a heavy open-shell atom. It isn't the ion energy at which sputtering begins, since an ion passes on only part of its energy, and that has to be turned outwards.", "check_against_measurements": "Three thresholds in r²SCAN were checked against electron-beam damage. A threshold's largest part is the energy to free an atom, which was checked by 24 elements' cohesive energies, without zero-point or spin–orbit terms. In r²SCAN those are a mean of 0.36 eV (6%) off, and the differences between elements 0.51 eV (25%), of which 94% have the right sign. The three thresholds meet the marks that were set beforehand, and those differences miss theirs, of 20%. Neither check has a surface of this sort, so it's unchecked.", "slab": "Ti₃₂H₁₆N₃₂, over 71 Å². The slab was cut from the bulk crystal, with 4 atomic layers. The lowest 2 are held at the bulk's places. The modified layer is the lowest, in r²SCAN+rVV10 in our DFT code, of those that learned potentials proposed after 20,358 trial structures. A plasma leaves a layer that is less ordered, and often thicker. Its lattice is r²SCAN+rVV10's, from our DFT code. Its free atoms were relaxed in r²SCAN in VASP, to a largest force of 0.03 eV/Å.", "threshold_in_r²SCAN": {"eV": 1.15, "between_eV": [1.102, 1.163], "found": "where the spare energy vanishes, by interpolation", "the_N_leaves_just_above_it_as": "NH₃", "ratio_to_the_frozen_removal_energy": 1.0}, "the_kicked_atoms": {"about": "In r²SCAN, before the kick. Bonds are judged by distance, up to 1.25 times the covalent radii's sum, but none is counted between a compound's cations, and only one for an H on a non-metal. Bader's charges scatter by about 0.1 e between like atoms.", "kicked_mass_Da": 17.0, "depth_of_the_N_under_the_highest_atom_Å": 0.64, "bonds_to_the_rest_Å": {"N–Ti": [2.25]}, "bonds_within_the_group_Å": {"N–H": [1.02, 1.03, 1.03]}, "Bader_charges_e": {"the_kicked_N": -1.34, "the_whole_group": 0.01, "mean_of_the_atoms_that_hold_it": {"Ti": 1.67}}}, "frozen_removal_energy": {"about": "The energy to take the kicked atoms far away with every atom frozen, theirs and the slab's, as single points on the r²SCAN structure. The slab and the free atoms are each neutral, and each the lowest that a few starting spins led to. The other methods start from r²SCAN's electronic states, and only rVV10 has long-range dispersion. Nothing relaxes, so it's more than a desorption energy.", "eV": {"r²SCAN": 1.15, "r²SCAN+rVV10": 1.32, "PBEsol": 1.27, "RPBE": 0.66}, "the_methods": "agree that it costs energy", "spread_eV": 0.66, "spread_%_of_r²SCAN's": 57.7, "moments_in_r²SCAN_μB": {"free NH₃": 0, "the slab that is left": 0.0}}, "trials_in_r²SCAN": [{"kick_eV": 1.102, "outcome": "NH₃ comes clear, but would fall back", "after_fs": 160, "steps_calculated": 107, "highest_rise_of_the_group's_centre_Å": 2.86, "binding_that_remains_eV": 0.07, "spare_eV": -0.04, "drift_of_the_total_energy_%_of_the_kick": 9.5}, {"kick_eV": 1.163, "outcome": "NH₃ leaves", "after_fs": 142, "steps_calculated": 95, "highest_rise_of_the_group's_centre_Å": 2.85, "binding_that_remains_eV": 0.08, "spare_eV": 0.01, "drift_of_the_total_energy_%_of_the_kick": 9.3}, {"kick_eV": 1.227, "outcome": "NH₃ leaves", "after_fs": 127, "steps_calculated": 85, "highest_rise_of_the_group's_centre_Å": 2.8, "binding_that_remains_eV": 0.08, "spare_eV": 0.07, "drift_of_the_total_energy_%_of_the_kick": 8.8}, {"kick_eV": 1.911, "outcome": "NH₃ leaves", "after_fs": 70, "steps_calculated": 47, "highest_rise_of_the_group's_centre_Å": 2.56, "binding_that_remains_eV": 0.07, "spare_eV": 0.74, "drift_of_the_total_energy_%_of_the_kick": 6.1}], "the_slowest_flight_that_left": {"about": "In r²SCAN, after the kick of 1.163 eV. The rise, the kinetic energy and the pull are along the normal, for the centre of mass of the kicked atoms with any ligands that hung on them, less any that have broken away. Their moment is that within the PAW spheres, which hold only part of it.", "columns": ["fs", "rise_Å", "kinetic_energy_eV", "the_cell's_potential_energy_eV", "pull_back_eV_per_Å", "moment_μB"], "rows": [[14.8, 0.5, 0.82, 0.36, 0.91, 0.0], [34.3, 1.01, 0.45, 0.74, 0.5, 0.0], [59.8, 1.52, 0.29, 0.85, 0.18, 0.0], [88.3, 2.0, 0.24, 0.86, 0.06, 0.0], [119.8, 2.51, 0.21, 0.04, 0.0]], "at_a_rise_of_Å": 0.36, "as_NH₃_comes_clear": {"angle_from_the_normal_deg": 13, "kinetic_energy_of_its_sideways_motion_eV": 0.01, "kinetic_energy_of_its_rotation_and_vibration_eV": 0.07, "kinetic_energy_of_the_slab_eV": 0.06, "largest_move_of_an_atom_of_the_slab_Å": 0.18}}, "tests_of_the_method": {"The frozen removal energy in r²SCAN on a shifted 4×4 mesh": {"eV": 1.15, "difference_eV": 0.0, "difference_%": -0.2}}, "structure": {"about": "In Å, with atoms counted from 0.", "cell": [[8.449, 0.0, 0.0], [0.0, 8.449, 0.0], [0.0, 0.0, 23.2]], "symbols": ["Ti", "Ti", "Ti", "Ti", "Ti", "Ti", "Ti", "Ti", "N", "N", "N", "N", "N", "N", "N", "N", "Ti", "Ti", "Ti", "Ti", "Ti", "Ti", "Ti", "Ti", "N", "N", "N", "N", "N", "N", "N", "N", "Ti", "Ti", "N", "N", "N", "Ti", "N", "Ti", "Ti", "Ti", "N", "N", "N", "N", "Ti", "Ti", "N", "H", "H", "H", "Ti", "Ti", "N", "Ti", "Ti", "Ti", "N", "N", "N", "H", "H", "Ti", "Ti", "Ti", "N", "N", "N", "H", "H", "H", "H", "H", "H", "H", "H", "H", "H", "H"], "positions": [[2.112, 4.224, 2.0], [4.224, 6.336, 2.0], [2.112, 0.0, 2.0], [4.224, 2.112, 2.0], [6.336, 4.224, 2.0], [0.0, 6.336, 2.0], [6.336, 0.0, 2.0], [0.0, 2.112, 2.0], [4.224, 4.224, 2.0], [6.336, 6.336, 2.0], [4.224, 0.0, 2.0], [6.336, 2.112, 2.0], [0.0, 4.224, 2.0], [2.112, 6.336, 2.0], [0.0, 0.0, 2.0], [2.112, 2.112, 2.0], [4.224, 4.224, 4.112], [6.336, 6.336, 4.112], [4.224, 0.0, 4.112], [6.336, 2.112, 4.112], [0.0, 4.224, 4.112], [2.112, 6.336, 4.112], [0.0, 0.0, 4.112], [2.112, 2.112, 4.112], [6.336, 4.224, 4.112], [0.0, 6.336, 4.112], [6.336, 0.0, 4.112], [0.0, 2.112, 4.112], [2.112, 4.224, 4.112], [4.224, 6.336, 4.112], [2.112, 0.0, 4.112], [4.224, 2.112, 4.112], [6.334, 4.233, 6.273], [0.012, 2.113, 6.277], [-0.007, 4.228, 6.251], [2.107, 6.343, 6.268], [2.118, 2.104, 6.269], [-0.001, 0.142, 8.393], [4.172, 6.285, 8.441], [4.22, 2.106, 6.235], [10.56, -4.204, 6.242], [4.193, -2.111, 6.29], [4.224, -0.004, 6.262], [6.342, 2.111, 6.257], [4.227, -4.224, 6.26], [6.327, -2.11, 6.264], [4.238, -0.116, 8.38], [4.271, -4.21, 8.305], [6.328, -4.227, 8.436], [2.117, -4.234, 8.124], [4.342, 2.004, 8.196], [3.207, 3.184, 9.521], [0.018, 6.344, 6.245], [6.342, -0.008, 6.288], [0.001, 0.001, 6.265], [-0.075, 4.187, 8.291], [2.106, 6.378, 8.476], [2.116, 2.084, 8.331], [2.243, 6.779, 10.683], [2.119, 0.023, 8.394], [-2.203, 1.933, 10.599], [0.922, 5.166, 9.476], [-0.122, 6.466, 8.217], [10.556, -0.024, 6.295], [6.454, 2.105, 8.363], [6.213, -2.106, 8.368], [6.337, 0.003, 8.382], [8.509, 2.17, 8.449], [6.435, -1.909, 10.598], [8.425, -0.114, 10.238], [4.27, 8.548, 10.236], [1.389, 7.319, 10.866], [-1.369, 1.424, 10.905], [3.045, 7.415, 10.807], [7.255, -1.285, 10.693], [-2.325, 2.766, 11.168], [-3.018, 1.311, 10.721], [2.299, 5.989, 11.32], [6.553, -2.727, 11.191], [5.612, -1.375, 10.893]], "held_atoms": [0, 1, 2, 3, 4, 5, 6, 7, 8, 9, 10, 11, 12, 13, 14, 15, 16, 17, 18, 19, 20, 21, 22, 23, 24, 25, 26, 27, 28, 29, 30, 31], "kicked_atoms": [58, 71, 73, 77], "direction_of_the_kick": [0, 0, 1], "moves_of_over_0.2_Å_by_the_end_of_the_trial_at_1.163_eV": {"N 58": [0.15, 0.17, 2.97], "H 71": [0.75, -1.35, 2.64], "H 73": [-0.06, -0.22, 2.05], "H 77": [-0.76, 1.5, 2.18]}}, "run_times": ["r²SCAN relaxation in VASP (80 atoms): 1,854 s on 32 vCPUs (AMD EPYC).", "single point in VASP (r²SCAN), 8 runs (76 to 80 atoms): 243 to 854 s each on 32 vCPUs (AMD EPYC, Intel Xeon).", "single points of a free atom or molecule in VASP, in several spin states (r²SCAN), 5 runs (4 atoms): 30 to 49 s each on 16 vCPUs (AMD EPYC, Intel Xeon).", "a leg of a r²SCAN trajectory in VASP, 7 runs (80 atoms): 229 to 4,749 s each on 32 vCPUs (AMD EPYC, Intel Xeon).", "single points in VASP (r²SCAN, r²SCAN+rVV10, PBEsol, RPBE), 2 runs (76 to 80 atoms): 359 to 781 s each on 32 vCPUs (AMD EPYC, Intel Xeon).", "single points of a free atom or molecule in VASP, in several spin states (r²SCAN, r²SCAN+rVV10, PBEsol, RPBE) (4 atoms): 70 s on 16 vCPUs (AMD EPYC).", "r²SCAN single point in VASP, with Bader's charges by critic2 (80 atoms): 232 s on 32 vCPUs (AMD EPYC)."]}